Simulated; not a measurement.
{"formula": "C28H30N4NiO8", "space_group": "P-1", "property": "refractive index and optical absorption", "method": {"name": "r²SCAN+rVV10 by independent particles, moved to HSE06's gap, without excitons, local fields, phonons or spin–orbit coupling", "program": "dft", "known_error": "We have no test on magnets, and in our tests on 54 other crystals with direct gaps over 1.2 eV, it missed the refractive index measured below the gap by 3% on average."}, "notes": ["In a magnet one shift for all transitions is crude, and those within an ion's own shell, which colour many such crystals, are missing.", "The onsets share the error of HSE06's gap. In our tests on 44 magnetic insulators of 3d metals, HSE06 missed the measured gap, mostly an edge of absorption, by 0.7 eV on average, and was usually too wide.", "Coordinates of k are in the reciprocal axes of the conventional cell.", "The remaining notes are on the crystal's structure and ground state.", "Without a U, the gap in r²SCAN+rVV10 of a compound with moments on an open d shell can be several times too narrow.", "r²SCAN+rVV10 can choose the wrong magnetic order, or give one to a crystal that really has none."], "caution": "The crystal's structure or ground state is in some doubt; see the notes after the results.", "values": {"refractive_index_at_long_wavelengths": 1.71, "electronic_permittivity": 2.93, "refractive_index_at_589_nm": 1.75, "refractive_index_at_589_nm_by_polarisation": {"at 30° from c": 1.66, "at 35° from b": 1.69, "at 26° from a": 1.88}, "birefringence_at_long_wavelengths": 0.192, "birefringence_at_589_nm": 0.214, "abbe_number": 28, "onset_of_direct_absorption_at_1_per_μm_eV": 4.16, "onset_above_band_gap_eV": 0.56, "onset_of_direct_absorption_at_10_per_μm_eV": 5.3, "direct_absorption_at_589_nm_per_μm": 0, "efficiency_of_an_ideal_solar_cell_0.5_μm_thick_by_direct_absorption_percent": 0.1}, "structure": {"cell": {"a": 7.703, "b": 9.603, "c": 9.611, "alpha": 77.8, "beta": 85.56, "gamma": 71.1}, "sites": [["N", "2i", 0.0041, 0.7835, 0.0836], ["N", "2i", 0.3428, 0.5617, 0.8514], ["H", "2i", 0.0205, 0.8276, 0.4818], ["H", "2i", 0.0211, 0.6096, 0.7393], ["H", "2i", 0.1726, 0.25, 0.6605], ["H", "2i", 0.2221, 0.8953, 0.8297], ["H", "2i", 0.2487, 0.4643, 0.2956], ["H", "2i", 0.2496, 0.1728, 1.002], ["H", "2i", 0.2552, 0.722, 0.1792], ["H", "2i", 0.2413, 0.6474, 0.7955], ["H", "2i", 0.3561, 0.848, 0.9604], ["H", "2i", 0.3508, 0.7396, 0.4512], ["H", "2i", 0.4179, 0.0769, 0.215], ["H", "2i", 0.3928, 0.839, 0.6449], ["H", "2i", 0.4414, 0.5916, 0.8916], ["H", "2i", 0.4468, 0.3872, 0.6068], ["H", "2i", 0.464, 0.7969, 0.2934], ["Ni", "1a", 0, 0, 0], ["C", "2i", 0.0157, 0.4992, 0.7905], ["C", "2i", 0.0607, 0.0885, 0.2648], ["C", "2i", 0.1173, 0.1703, 0.4826], ["C", "2i", 0.136, 0.5418, 0.2301], ["C", "2i", 0.1408, 0.6841, 0.1653], ["C", "2i", 0.1415, 0.2562, 0.9364], ["C", "2i", 0.1576, 0.3965, 0.8759], ["C", "2i", 0.1847, 0.1216, 0.3559], ["C", "2i", 0.225, 0.2153, 0.5613], ["C", "2i", 0.3251, 0.4281, 0.9096], ["C", "2i", 0.3627, 0.117, 0.3115], ["C", "2i", 0.4011, 0.2165, 0.5145], ["C", "2i", 0.4685, 0.1657, 0.3893], ["C", "2i", 0.4854, 0.7302, 0.4016], ["O", "2i", 0.1098, 0.8461, 0.7231], ["O", "2i", 0.131, 0.0027, 0.1779], ["O", "2i", 0.2604, 0.932, 0.9086], ["O", "2i", 0.4424, 0.3311, 0.9909]], "relaxed_in": "r²SCAN+rVV10", "starting_structure": "a measured one from the Crystallography Open Database"}, "ground_state": {"method": "r²SCAN+rVV10", "program": "dft", "energy_above_hull_meV_per_atom": 142, "magnetic_order": "ferromagnetic", "kind_of_order_is_decided_in_this_method": false}, "notes_on_the_results": {"notes": ["Every transition is moved up by 1.44 eV, which makes the least direct gap 3.62 eV, as in HSE06. That is also its band gap, to within 0.02 eV.", "The transition across r²SCAN+rVV10's least direct gap, at the zone-boundary point k = (0, 0.5, 0), is forbidden or nearly so: its Kane energy 2|p|²/m is under 0.01 eV. The first transition at that point whose mean Kane energy is 1 eV or more lies 1.97 eV higher.", "Direct absorption that is under 1 per μm, but can still matter in a thick piece, begins at the least direct gap of 3.62 eV.", "Some polarisation reaches 1 per μm at 4.11 eV, and at 4.86 eV all of them do, a spread of 0.75 eV. The first polarisation lies nearly perpendicular to the ac plane and the last at 53° from a, 65° apart.", "Up to 11 eV, the mean ε₂, smoothed by 0.1 eV, has peaks of 4.8 at 6.0 eV, 4.1 at 6.8 eV and 1.6 at 8.6 eV.", "The remaining notes are on the crystal's structure and ground state.", "The magnetic order is undecided, since the lowest states are too close to rank with confidence. The spins lie 7.7 Å or more apart and hardly couple, so they would be paramagnetic at all but the lowest temperatures."]}, "run_times": {"this_property": ["HSE06 single point with band energies (71 atoms, 12 k-points, bands at 7 k-points, spin-polarised): 90 s on 32 vCPUs (Intel Xeon).", "r²SCAN+rVV10 single point with independent-particle optics (71 atoms, 72 k-points, 284 bands, k·p interpolation between the k-points, spin-polarised): 5.6 min on 16 vCPUs (Intel Xeon).", "r²SCAN+rVV10 single point with independent-particle optics (71 atoms, 72 k-points, 1 k-point for the optics, 96 empty bands, spin-polarised): 5.2 min on 16 vCPUs (Intel Xeon).", "Together these used 3.7 vCPU-hours."]}}